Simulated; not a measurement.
{"material": "amorphous SiO₂/largely crystalline HfO₂ with an oxide layer of Tl", "family": "dipole layers between amorphous silica and largely crystalline hafnia", "design": {"dopant": "Tl", "codopant": null, "share": 50}, "added_cations_1e14_per_cm2": {"Tl": 7.26}, "method": "Learned potentials made this structure. NEP89 quenched the two films, and PET-MAD relaxed them, and then, with every mass set to 25 u, melted the middle of the stack at 5000 K, held it at 3200 K for 4.5 ps, cooled it to 1400 K in 9 ps and then to 100 K, and relaxed it. r²SCAN at 500 eV (PAW, Γ point, dipole correction) then relaxed it for up to 12 steps, towards 0.12 eV/Å. Atoms tagged 0 stayed where the potentials put them, and those tagged 2 moved as one body. The undoped stacks' and crystalline oxides' values were calculated beforehand in the DFT code, with the same PAW files. A threshold shift is the vacuum step of a blank, which is the same stack with a layer of HfO₂, less this stack's.", "check_against_measurements": "This method missed its check: for six elements, differences between mean shifts were 0.32 V off, where 0.25 was allowed and predicting no change gives 0.44. That supports a large change's direction, and not its size. The other quantities are unchecked. No measured shift was compared for Tl.", "limits": "There is no silicon channel, gate metal or fixed charge, and the layer was put at the interface by hand. The potentials have no explicit long-range electrostatics. PET-MAD's energies favour large dipoles more than r²SCAN's do, so it probably exaggerates differences between layers. The slab's free faces can set its gap. The melt's height is fixed by an assumed volume for each oxide, which the added thickness mostly repeats.", "note": "This is one small glass. Its step scatters from glass to glass by 0.6 to 1.2 V, depending on the layer, so only the mean of many is a prediction. A state's shares are as the DFT code divides it among the atoms, and another division would give other shares.", "zero_of_the_shifts": "The blank only adds HfO₂ to HfO₂, which should shift nothing, yet its vacuum step lies 0.26 ± 0.05 V from that of the stack with no layer, for an unknown cause. So the zero of these shifts is unsure by about that much, and those from the blank were mostly more negative than the measured ones.", "threshold_shift_of_all_cells_V": {"mean": -1.111, "standard_error": 0.082, "cells": 122, "mean_from_the_stack_with_no_layer": -0.859}, "r2SCAN": {"vacuum_step_hafnia_less_silica_eV": 0.559, "slab_gap_eV": 2.912, "highest_filled_state_shares": {"O": 0.53, "Si": 0.01, "Hf": 0.04, "Tl": 0.42}, "lowest_empty_state_shares": {"O": 0.45, "Si": 0.07, "Hf": 0.0, "Tl": 0.48}, "threshold_shift_V": -2.103, "largest_force_left_eV_per_angstrom": 0.089, "dopants": {"Tl": {"effective_coordination_number": 3.16, "oxygen_bond_angstrom": 2.583, "share_of_its_oxygens_on_Si": 0.54, "share_of_its_oxygens_on_Hf": 0.58}}, "Si_O_Si_bridges": 44, "oxygens_on_one_Si": 8, "O_O_bonds": 0}, "structure_from_the_learned_potentials": {"cell_angstrom": [10.5, 10.5, 29.0], "elements": "O Si Si Si O O O Si O O O O O O O Si O O Si Si O O Si O O Si O O Si O Si O Si O Si O O O Si O O O O O Si Si O O O Si O O O O Si O O Si O O O O O Si O Si O Si Si Si O O O O O Hf O Hf O O Hf Hf Hf Hf Hf O O O Hf O O O O Hf O Hf O O O O O O O O O O O O O Hf O Hf Hf O Hf Hf O O O O Hf Hf O O O Hf O O Hf O Hf Hf Hf O O O Hf O O O O Hf O O Tl Tl Tl Tl O Tl O O Tl Tl O Tl", "tags": "111010100110101011000100100011101000011111101111011010101000010100111010111121111111212121222221221212221222122122211111211122211122221122122121111111111111", "positions_angstrom": [[1.145, 7.452, 14.578], [6.346, 9.381, 10.403], [2.186, 6.714, 13.569], [6.634, 8.382, 7.452], [6.635, 3.235, 17.516], [3.826, 2.789, 8.767], [5.897, 1.813, 12.824], [9.465, 2.589, 8.22], [0.504, 2.255, 7.756], [10.317, 3.688, 11.82], [0.388, 5.561, 10.088], [0.215, 10.23, 7.713], [4.983, 8.485, 10.781], [9.564, 5.928, 6.032], [5.838, 0.41, 10.571], [0.152, 10.073, 6.078], [8.53, 1.94, 12.389], [8.266, 6.24, 9.792], [8.408, 1.641, 5.783], [4.251, 2.934, 7.227], [5.741, 6.997, 7.454], [4.38, 10.131, 12.669], [5.97, 5.375, 7.375], [7.142, 5.053, 6.311], [6.128, 5.896, 11.332], [5.689, 0.572, 6.045], [8.088, 7.968, 6.909], [10.138, 7.206, 8.343], [8.983, 2.946, 11.237], [3.239, 5.844, 14.366], [7.123, 5.215, 10.236], [8.391, 1.663, 7.418], [2.891, 2.439, 10.085], [6.766, 9.087, 8.894], [2.854, 0.858, 6.091], [1.548, 0.157, 5.418], [4.211, 0.313, 5.375], [1.692, 1.324, 9.831], [9.797, 6.737, 9.823], [8.119, 7.02, 12.692], [7.749, 3.931, 10.952], [9.664, 9.242, 13.107], [2.224, 3.821, 10.67], [4.683, 4.481, 6.928], [8.85, 8.373, 12.105], [4.44, 8.524, 12.36], [5.569, 7.721, 13.177], [9.352, 2.274, 9.803], [3.076, 2.492, 6.166], [7.365, 1.79, 13.559], [1.445, 5.688, 12.473], [6.43, 4.784, 8.81], [9.899, 7.894, 10.912], [9.149, 4.119, 7.823], [6.599, 6.47, 12.882], [2.651, 0.53, 7.701], [2.985, 7.825, 12.541], [9.586, 7.378, 6.809], [9.504, 0.503, 5.384], [8.792, 3.213, 5.384], [6.974, 1.133, 5.194], [3.793, 1.866, 11.292], [6.045, 9.573, 6.539], [4.986, 0.927, 11.852], [5.433, 1.809, 7.081], [8.686, 4.574, 6.329], [7.588, 9.139, 11.359], [8.589, 10.316, 15.311], [0.983, 4.692, 11.31], [1.196, 0.878, 8.335], [7.595, 0.282, 14.096], [10.424, 8.464, 5.912], [10.237, 10.264, 17.885], [8.329, 5.624, 16.504], [1.515, 2.324, 20.191], [6.844, 4.584, 15.863], [10.248, 1.11, 21.991], [3.183, 1.186, 19.565], [3.638, 7.448, 18.008], [8.473, 2.576, 19.96], [1.129, 1.124, 16.752], [8.639, 1.0, 18.383], [10.381, 8.954, 19.544], [5.468, 6.485, 18.447], [6.748, 4.889, 23.379], [2.807, 1.673, 17.741], [5.0, 8.841, 23.744], [4.869, 2.276, 20.156], [5.0, 7.473, 22.273], [6.669, 0.663, 18.746], [3.244, 3.638, 21.793], [6.748, 6.356, 21.985], [10.252, 3.638, 21.796], [10.248, 4.887, 23.382], [3.246, 1.109, 21.988], [6.59, 9.404, 19.673], [4.996, 3.591, 23.744], [1.501, 8.837, 23.745], [5.052, 7.677, 20.2], [10.247, 6.357, 21.989], [1.423, 2.403, 15.307], [1.5, 3.59, 23.756], [1.498, 0.78, 23.806], [8.498, 0.784, 23.805], [8.701, 8.752, 15.668], [8.495, 6.035, 23.803], [6.755, 3.636, 21.796], [4.999, 0.782, 23.798], [10.254, 2.342, 17.907], [4.999, 2.222, 22.272], [6.756, 8.886, 21.79], [8.741, 6.486, 18.323], [1.498, 7.472, 22.27], [1.497, 6.034, 23.803], [8.499, 7.474, 22.271], [10.323, 3.397, 19.618], [10.374, 7.721, 17.768], [7.19, 5.42, 19.126], [6.87, 8.017, 18.254], [1.444, 7.61, 20.181], [10.248, 10.134, 23.376], [3.185, 8.528, 19.639], [1.869, 9.763, 16.274], [5.352, 5.65, 16.633], [3.25, 6.358, 21.989], [6.751, 10.137, 23.375], [10.25, 8.886, 21.789], [8.619, 10.083, 19.843], [6.366, 3.56, 19.459], [4.789, 4.817, 19.35], [1.498, 2.225, 22.28], [8.5, 2.226, 22.278], [3.248, 10.134, 23.375], [8.504, 3.592, 23.754], [10.037, 5.115, 18.861], [8.86, 7.568, 20.082], [3.247, 4.886, 23.38], [6.752, 1.108, 21.985], [4.506, 10.089, 19.47], [5.0, 6.034, 23.806], [8.502, 8.84, 23.746], [0.208, 8.658, 15.978], [3.248, 8.886, 21.788], [7.994, 0.695, 16.531], [10.201, 4.096, 14.962], [2.52, 4.901, 19.804], [0.835, 0.366, 12.967], [5.546, 1.187, 16.645], [10.197, 0.21, 15.242], [2.665, 5.399, 16.649], [7.43, 2.908, 14.689], [1.843, 10.079, 19.562], [3.637, 6.363, 9.85], [4.087, 8.716, 15.849], [6.524, 5.368, 13.993], [3.476, 3.155, 14.355]]}, "structure_after_r2SCAN": {"cell_angstrom": [10.5, 10.5, 29.0], "elements": "O Si Si Si O O O Si O O O O O O O Si O O Si Si O O Si O O Si O O Si O Si O Si O Si O O O Si O O O O O Si Si O O O Si O O O O Si O O Si O O O O O Si O Si O Si Si Si O O O O O Hf O Hf O O Hf Hf Hf Hf Hf O O O Hf O O O O Hf O Hf O O O O O O O O O O O O O Hf O Hf Hf O Hf Hf O O O O Hf Hf O O O Hf O O Hf O Hf Hf Hf O O O Hf O O O O Hf O O Tl Tl Tl Tl O Tl O O Tl Tl O Tl", "tags": "111010100110101011000100100011101000011111101111011010101000010100111010111121111111212121222221221212221222122122211111211122211122221122122121111111111111", "positions_angstrom": [[1.24, 7.303, 14.536], [6.412, 9.327, 10.427], [2.268, 6.574, 13.521], [6.634, 8.382, 7.452], [6.776, 2.964, 17.45], [3.826, 2.789, 8.767], [5.939, 1.721, 12.867], [9.465, 2.589, 8.22], [0.504, 2.255, 7.756], [10.359, 3.586, 11.846], [0.287, 5.402, 10.039], [0.215, 10.23, 7.713], [5.078, 8.411, 10.817], [9.564, 5.928, 6.032], [5.9, 0.352, 10.609], [0.152, 10.073, 6.078], [8.524, 1.811, 12.278], [8.232, 6.274, 9.748], [8.408, 1.641, 5.783], [4.251, 2.934, 7.227], [5.741, 6.997, 7.454], [4.427, 10.054, 12.676], [5.97, 5.375, 7.375], [7.142, 5.053, 6.311], [6.156, 5.821, 11.356], [5.689, 0.572, 6.045], [8.088, 7.968, 6.909], [10.138, 7.206, 8.343], [9.022, 2.888, 11.226], [3.302, 5.637, 14.255], [7.148, 5.198, 10.229], [8.391, 1.663, 7.418], [2.92, 2.39, 10.093], [6.766, 9.087, 8.894], [2.854, 0.858, 6.091], [1.548, 0.157, 5.418], [4.211, 0.313, 5.375], [1.713, 1.284, 9.829], [9.795, 6.666, 9.805], [8.186, 6.929, 12.657], [7.849, 3.936, 10.908], [9.734, 9.183, 13.072], [2.233, 3.763, 10.649], [4.683, 4.481, 6.928], [8.925, 8.286, 12.094], [4.536, 8.444, 12.392], [5.673, 7.65, 13.208], [9.386, 2.233, 9.782], [3.076, 2.492, 6.166], [7.45, 1.645, 13.518], [1.481, 5.676, 12.348], [6.43, 4.784, 8.81], [9.981, 7.786, 10.916], [9.149, 4.119, 7.823], [6.675, 6.375, 12.903], [2.651, 0.53, 7.701], [3.098, 7.704, 12.527], [9.586, 7.378, 6.809], [9.504, 0.503, 5.384], [8.792, 3.213, 5.384], [6.974, 1.133, 5.194], [3.848, 1.809, 11.277], [6.045, 9.573, 6.539], [5.025, 0.862, 11.873], [5.433, 1.809, 7.081], [8.686, 4.574, 6.329], [7.687, 9.063, 11.322], [8.761, 10.158, 15.203], [0.976, 4.612, 11.275], [1.196, 0.878, 8.335], [7.704, 0.137, 14.035], [10.424, 8.464, 5.912], [10.437, 9.935, 17.778], [8.49, 5.362, 16.448], [1.727, 1.996, 20.126], [6.98, 4.358, 15.829], [10.462, 0.779, 21.928], [3.405, 0.875, 19.514], [3.845, 7.182, 17.943], [8.675, 2.261, 19.874], [1.36, 0.894, 16.705], [8.85, 0.686, 18.323], [10.595, 8.636, 19.495], [5.667, 6.177, 18.405], [6.962, 4.558, 23.316], [3.051, 1.391, 17.691], [5.213, 8.51, 23.681], [5.088, 1.952, 20.087], [5.214, 7.142, 22.21], [6.889, 0.308, 18.649], [3.458, 3.307, 21.731], [6.962, 6.026, 21.922], [10.465, 3.307, 21.734], [10.462, 4.556, 23.319], [3.46, 0.778, 21.925], [6.803, 9.072, 19.616], [5.209, 3.26, 23.681], [1.715, 8.506, 23.682], [5.265, 7.364, 20.132], [10.461, 6.026, 21.926], [1.673, 2.15, 15.247], [1.714, 3.26, 23.693], [1.711, 0.449, 23.743], [8.712, 0.453, 23.742], [8.842, 8.596, 15.59], [8.708, 5.704, 23.74], [6.969, 3.305, 21.733], [5.213, 0.451, 23.735], [10.48, 2.03, 17.859], [5.212, 1.892, 22.21], [6.969, 8.555, 21.727], [8.938, 6.168, 18.29], [1.711, 7.141, 22.208], [1.711, 5.703, 23.74], [8.713, 7.143, 22.208], [10.533, 3.082, 19.572], [10.551, 7.416, 17.713], [7.397, 5.096, 19.07], [7.085, 7.691, 18.197], [1.653, 7.289, 20.107], [10.462, 9.803, 23.314], [3.392, 8.225, 19.602], [2.046, 9.534, 16.187], [5.458, 5.358, 16.601], [3.464, 6.027, 21.926], [6.964, 9.806, 23.312], [10.464, 8.556, 21.726], [8.839, 9.763, 19.778], [6.574, 3.251, 19.415], [5.007, 4.526, 19.352], [1.711, 1.894, 22.217], [8.714, 1.896, 22.215], [3.461, 9.803, 23.312], [8.717, 3.261, 23.692], [10.236, 4.788, 18.797], [9.064, 7.245, 20.029], [3.461, 4.555, 23.317], [6.966, 0.777, 21.923], [4.716, 9.778, 19.417], [5.214, 5.703, 23.743], [8.715, 8.51, 23.684], [0.326, 8.485, 15.997], [3.461, 8.555, 21.726], [8.214, 0.549, 16.443], [10.407, 3.87, 14.98], [2.767, 4.539, 19.756], [1.034, 0.213, 12.99], [5.757, 0.889, 16.595], [10.373, 0.047, 15.187], [2.615, 5.428, 16.654], [7.619, 2.77, 14.623], [2.043, 9.766, 19.484], [3.67, 6.286, 10.033], [4.267, 8.544, 15.826], [6.625, 5.244, 13.983], [3.807, 3.083, 14.705]]}, "run_times": ["melt and quench of 2 cells with the learned potential PET-MAD, 64 runs (156 atoms): 1,839 to 5,260 s each on 4 vCPUs (AMD EPYC, Intel Xeon).", "r²SCAN relaxation, 122 runs (156 atoms): 89 to 1,435 s each on 16 vCPUs (AMD EPYC, Intel Xeon).", "HSE06 single point, 4 runs (156 atoms): 441 to 870 s each on 16 vCPUs (AMD EPYC, Intel Xeon)."]}